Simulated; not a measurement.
{"formula": "FeAsSe", "space_group": "P2_1/c", "property": "band gap under pressure", "method": {"name": "r²SCAN, from cells of slightly less and more volume with the shape and atoms relaxed, at 0 K", "program": "dft", "known_error": "In our tests of r²SCAN on nine mostly stiff crystals without moments, the gap's dE/d ln V was on average 1.0 eV from the measured one and its dE/dP 7 meV per GPa, though a soft crystal's error per GPa can be many times that."}, "values": {"gap_slope_with_pressure_meV_per_GPa": 9.6, "gap_slope_with_log_volume_eV": -1.3, "least_direct_gap_slope_with_log_volume_eV": -1.28, "hydrostatic_bulk_modulus_GPa": 135}, "structure": {"cell": {"a": 5.897, "b": 5.838, "c": 5.937, "beta": 112.9}, "sites": [["Fe", "4e", 0.2242, 0.0002, 0.2091], ["As", "4e", 0.3571, 0.6362, 0.123], ["Se", "4e", 0.1558, 0.1313, 0.8218]], "relaxed_in": "r²SCAN", "starting_structure": "a calculated one from the Materials Project"}, "ground_state": {"method": "r²SCAN", "program": "dft", "energy_above_hull_meV_per_atom": 82, "band_gap_eV": 0.56, "magnetic_order": "none"}, "notes_on_the_results": {"notes": ["With 2% less and more volume (steps of 0.02 in ln V), and the shape and atoms relaxed, the pressure changes by +2.83 and −2.58 GPa, which is a bulk modulus of 135 GPa. Each 1% of volume changes a by 0.33%, b by 0.31% and c by 0.31%, and the angles too.", "The r²SCAN gap changes by +26 meV when squeezed and by −26 meV when stretched, so dE/d ln V is −1.30 eV and dE/dP is 9.6 meV per GPa.", "The least direct gap changes by +23 meV when squeezed and by −28 meV when stretched, so its dE/d ln V is −1.28 eV and its dE/dP is 9.4 meV per GPa.", "The remaining notes are on the crystal's structure and ground state.", "At its size, the gap in r²SCAN is typically 20 to 40% too narrow, by our tests, and can be under half the real one."]}, "run_times": {"this_property": ["r²SCAN relaxation in a fixed cell, 7 runs (12 atoms, 192 k-points): from 13 s (1 step) to 32 s (5 steps) on 16 vCPUs (AMD EPYC), summing to 2.8 min.", "r²SCAN single point with band energies, 3 runs (12 atoms, 128 k-points): from 10 s (bands at 55 k-points) to 13 s (bands at 97 k-points) on 16 vCPUs (AMD EPYC), summing to 33 s.", "Together these used 53 vCPU-minutes."]}}